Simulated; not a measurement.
{"formula": "Na2MgSi5O12", "space_group": "P2/c", "property": "doping limits", "method": {"name": "r²SCAN supercells of the charged native defects, at one k-point, corrected for their size, and set against HSE06's band edges", "program": "VASP 6.6.1, with our DFT code for the band edges and the permittivity, and pydefect 0.10.1 for the correction", "known_error": "Where two crystals' limits differed by 0.75 eV or more, the one with the lower value had reached the higher measured carrier density in 26 of 26 p-type pairs, mostly against three oxides, and 36 of 47 n-type ones, and in wide gaps the limits can be too hopeful by 0.7 eV or more."}, "notes": ["The limits are from vacancies of Na, Mg, Si and O; interstitial Na, Mg, Si and O; the antisites O on Na, O on Mg, O on Si, Na on O, Mg on O, Mg on Na, Si on O, Si on Na, Si on Mg, Na on Mg and Mg on Si. Of the sites of O, only three were calculated. Net charges are in brackets, with any spin. With its electrons paired, each is taken at its usual charges, or, if it has none, at growing charges of both signs, up to one that is too great for it, and beyond 4 only as far as its ions' full charges lead. Unpaired electrons are tried where one of those states has a level for them. A listed state needn't be the defect's stable one anywhere in the gap, and at a high charge may include carriers that the host traps beside it. The supercell has 120 atoms, and its images lie 10.1 Å apart. There, at one mean-value k-point, away from Γ, VASP relaxed 188 defect structures with PBEsol, and then, with r²SCAN, each defect's best at each charge that it held. A relaxation stops, often at its first step in the second functional, once it is predicted to gain under 4 meV more in the first or 8 meV in the second, and that gain is counted. One that runs out of steps may have up to 50 meV left. The size correction (after Kumagai and Oba) uses a static permittivity of 6.5 to 7.7 by axis.", "A limit is the Fermi level at which the first of these native defects costs nothing, and says nothing of whether a dopant dissolves or is shallow.", "The remaining notes are on the crystal's structure and ground state.", "The gap in r²SCAN is typically 20 to 30% too narrow, by our tests."], "caution": "Some of these results are doubtful; see the notes after them.", "structure": {"cell": {"a": 5.272, "b": 8.629, "c": 9.236, "beta": 104.62}, "sites": [["Na", "2e", 0, 0.052, 0.25], ["Na", "2f", 0.5, 0.4571, 0.25], ["Mg", "2e", 0, 0.6553, 0.25], ["Si", "2f", 0.5, 0.8469, 0.25], ["Si", "4g", 0.1989, 0.3351, 0.4628], ["Si", "4g", 0.3182, 0.1515, 0.0448], ["O", "4g", 0.0854, 0.2472, 0.0924], ["O", "4g", 0.1929, 0.4942, 0.9018], ["O", "4g", 0.2606, 0.1558, 0.8621], ["O", "4g", 0.3004, 0.307, 0.6439], ["O", "4g", 0.3168, 0.0151, 0.6243], ["O", "4g", 0.3994, 0.2336, 0.3872]], "relaxed_in": "r²SCAN", "starting_structure": "a measured one from the Crystallography Open Database"}, "values": {"host_band_gap_eV": 7.0, "p_type_limit_above_valence_band_eV": null, "n_type_limit_below_conduction_band_eV": null, "growth_for_these_limits": "the best for each doping"}, "ground_state": {"method": "r²SCAN", "program": "our DFT code", "energy_above_hull_meV_per_atom": 13, "magnetic_order": "none"}, "notes_on_the_results": {"notes": ["Aligned by the mean electrostatic potential, HSE06's valence-band top lies 0.86 eV below r²SCAN's, and its conduction-band bottom 0.22 eV above r²SCAN's, whose gap is 5.92 eV with the supercell's settings. HSE06 can make a gap this wide too narrow, and both limits too hopeful. In our tests the limits were up to 0.7 eV too hopeful in main-group oxides and nitrides, and the gaps fell shortest in salts, while those of titanates and a tantalate were about right. The chemical potentials are bounded by the crystal's competing phases, calculated in our DFT code with r²SCAN at 0 K, and by O₂ at 1000 K and 1 bar, with free energies from CODATA and the NIST-JANAF tables. Any lower form of its own formula is ignored. These energies put the crystal 13 meV per atom above its competing phases of other formulas, which is within the functional's error, so it is taken as level with them, which narrows the chemical potentials' range or fixes them.", "p-type limit: not settled, since a calculation gave no energy for Si on Na (3+), which might pin first. The structures that did settle put it at 1.43 eV or more, counted from the valence-band top into the gap. With the Fermi level at that value, Mg on Na (+) costs nothing. This is with chemical potentials, counted from the elements at 0 K, of −2.66 eV for Na, −5.18 eV for Mg, −6.86 eV for Si and −1.10 eV for O, in equilibrium with O₂ gas at 1000 K and 1 bar, solid SiO₂ from the Materials Project, solid Na₂Si₂O₅ from the Materials Project and solid Na₂Mg₂Si₆O₁₅.", "In that growth, with the Fermi level at the valence-band top, the formation energies, in the order in which the donors would pin it, are −1.43 eV for Mg on Na (+), −2.30 eV for the O vacancy (2+), −1.04 eV for interstitial Na (+), −1.53 eV for Si on Mg (2+), −2.27 eV for Na on O (3+), −1.75 eV for Mg on O (4+), 1.10 eV for Si on O (6+), 0.45 eV for interstitial Mg (2+), 1.07 eV for interstitial Si (4+), 2.11 eV for Si on O (5+, spin 1/2), 1.33 eV for Mg on O (3+, spin 1/2), 1.32 eV for Na on O (2+, spin 1/2), 2.96 eV for Si on O (4+), 2.49 eV for interstitial Si (3+, spin 1/2), 3.14 eV for Mg on O (2+), 5.84 eV for Si on O (3+, spin 1/2), 6.21 eV for O on Si (3+, spin 1/2), 2.13 eV for the O vacancy (+, spin 1/2), 2.94 eV for Si on Mg (+, spin 1/2), 7.18 eV for O on Si (2+), 7.75 eV for Si on O (2+), 3.90 eV for Na on O (+), 4.15 eV for O on Na (+), 5.78 eV for O on Mg (+, spin 1/2), 6.85 eV for O on Si (+, spin 1/2), 6.92 eV for interstitial Mg (+, spin 1/2), 8.94 eV for Mg on O (+, spin 1/2) and 12.22 eV for Si on O (+, spin 1/2). Where a defect costs more at a greater charge, by these energies it never takes that charge with the Fermi level in the gap. For a lower form of interstitial Mg (2+) and a lower form of Si on O (6+) there is only a rough estimate from PBEsol, by which each would pin the Fermi level later. Mg on Na (+) has 8 O at 2.17 to 2.72 Å, where Na had 8 O at 2.33 to 2.67 Å.", "n-type limit: not settled, since a calculation gave no energy for interstitial O (2−), which might pin first. The structures that did settle put it at 2.09 eV or more, counted from the conduction-band bottom into the gap. With the Fermi level at that value, Mg on Si (2−) costs nothing. This is with chemical potentials, counted from the elements at 0 K, of −0.95 eV for Na, −1.75 eV for Mg, 0.00 eV for Si and −4.53 eV for O, in equilibrium with elemental Si, solid SiO₂ from the Materials Project, solid Na₂Si₂O₅ from the Materials Project and solid Na₂Mg₂Si₆O₁₅.", "In that growth, with the Fermi level at the conduction-band bottom, the formation energies, in the order in which the acceptors would pin it, are −4.17 eV for Mg on Si (2−), −1.67 eV for the Na vacancy (−), −1.50 eV for Na on Mg (−), −1.85 eV for the Mg vacancy (2−), −1.80 eV for the Si vacancy (4−), −1.17 eV for O on Na (3−), −1.23 eV for O on Mg (4−), 1.79 eV for O on Si (6−), 2.25 eV for O on Si (5−, spin 1/2), 1.52 eV for the Si vacancy (3−, spin 1/2), 1.54 eV for O on Mg (3−, spin 1/2), 1.75 eV for O on Na (2−, spin 1/2), 1.94 eV for Si on O (2−), 3.91 eV for O on Si (4−), 4.58 eV for Si on O (4−), 4.62 eV for Si on O (3−, spin 1/2), 6.50 eV for Mg on O (4−), 5.40 eV for Na on O (3−), 3.84 eV for O on Mg (2−), 5.77 eV for Mg on O (3−, spin 1/2), 1.95 eV for Mg on Si (−, spin 1/2), 7.25 eV for O on Si (3−, spin 1/2), 5.54 eV for Mg on O (2−), 2.97 eV for the Mg vacancy (−, spin 1/2), 3.53 eV for Si on O (−, spin 1/2), 4.31 eV for Na on O (−), 10.48 eV for O on Si (2−), 5.55 eV for O on Na (−), 6.05 eV for Mg on O (−, spin 1/2), 8.36 eV for O on Mg (−, spin 1/2) and 14.12 eV for O on Si (−, spin 1/2). Where a defect costs more at a greater charge, by these energies it never takes that charge with the Fermi level in the gap. For a lower form of O on Si (6−) there is only a rough estimate from PBEsol, by which it would pin the Fermi level later. Mg on Si (2−) has 6 O at 2.01 to 2.05 Å, where Si had 6 O at 1.77 to 1.82 Å.", "O on Na (3+), O on Na (2+), O on Mg (2+) and O on Si (4+) are left out, since each doesn't hold that charge here, and takes electrons from the valence band or from distant atoms. Na on O (2−) is left out, since it doesn't hold that charge here, and gives electrons to the conduction band or to distant atoms. Whether a defect holds a charge was tested only in PBEsol or r²SCAN, so a state that is left out might be held with the Fermi level between r²SCAN's band edge and HSE06's. One of the runs for each of O on Si (2+), O on Si (4+), O on Na (3−), O on Mg (4−) and O on Si (2−) gave no usable energy, so a cheaper form may have been missed. A hole or an electron in a wide orbital that is made of a band's own states is taken to move with that band's edge from r²SCAN to HSE06. The formation energies above include that change, which is 0.22 eV for interstitial Mg (+, spin 1/2) and 0.86 eV for Mg on Si (−, spin 1/2)."]}, "run_times": {"this_property": ["Our DFT code, r²SCAN single point (40 atoms, 24 k-points): 16 s on 4 vCPUs (AMD EPYC).", "Our DFT code, HSE06 single point with band energies (40 atoms, 16 k-points, bands at 1 k-point): 2.4 min on 16 vCPUs (Intel Xeon).", "Our DFT code, r²SCAN single point with band energies (40 atoms, 54 k-points, bands at 4 k-points): 10 s on 16 vCPUs (Intel Xeon).", "Our DFT code, r²SCAN DFPT Γ-point phonons, permittivity and Born charges with their ground state (40 atoms, 24 k-points, further k-points of its own for the field's response): 1.7 min on 16 vCPUs (AMD EPYC).", "pydefect, finite-size charge corrections, 239 runs: 2 to 5 s each on 4 vCPUs, summing to 12 min.", "Our DFT code, r²SCAN DFPT permittivity and Born charges with their ground state (40 atoms, 24 k-points, further k-points of its own for the field's response): 18 s on 16 vCPUs (AMD EPYC).", "Our DFT code, RPA@r²SCAN dielectric matrix at one q-point with its ground state (40 atoms, 2 k-points, 1,696 empty bands, 150 eV screening cutoff): 1.9 min on 16 vCPUs (Intel Xeon).", "Our DFT code, DD-RSH-CAM single point (40 atoms, 16 k-points): 77 s on 16 vCPUs (AMD EPYC).", "Our DFT code, DD-RSH-CAM's screened stand-in single point with band energies (40 atoms, 16 k-points, bands at 1 k-point): 91 s on 16 vCPUs (AMD EPYC).", "Its runs, timed or not, include those on the perfect crystal, and any on an element, but not those behind its hull of competing phases."]}}